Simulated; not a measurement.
{"formula": "C13H11NS2", "space_group": "P-1", "property": "effective masses", "method": {"name": "r²SCAN+rVV10 without spin–orbit coupling or phonons, as the bare bands' conductivity masses, averaged over each edge's carriers at 300 K", "program": "The DFT code and BoltzTraP2 26.3.1", "known_error": "We have no test on crystals of molecules or on bands as narrow as its electrons', whose masses depend strongly on the functional, and whose real carriers often hop as small polarons."}, "notes": ["A carrier's mass is the harmonic mean over directions.", "The distance to the next band is the least at one k-point, among the states within 0.1 eV of the edge.", "A density-of-states mass gives the effective density of states at 300 K, and can lie under the conductivity mass where a band isn't parabolic.", "Coordinates of k are in the reciprocal axes of the conventional cell.", "The remaining notes are on the crystal's structure and ground state.", "In a crystal of molecules, the gap in r²SCAN+rVV10 was typically 35 to 45% narrower than by G₀W₀ in our tests."], "structure": {"cell": {"a": 7.208, "b": 8.328, "c": 9.958, "alpha": 108.48, "beta": 98.87, "gamma": 97.07}, "sites": [["C", "2i", 0.0962, 0.2629, 0.0286], ["C", "2i", 0.1009, 0.1361, 0.892], ["C", "2i", 0.1119, 0.0299, 0.7799], ["C", "2i", 0.2046, 0.442, 0.6888], ["C", "2i", 0.2168, 0.2937, 0.5754], ["C", "2i", 0.2221, 0.5989, 0.6697], ["C", "2i", 0.2482, 0.304, 0.4457], ["C", "2i", 0.2525, 0.6138, 0.537], ["C", "2i", 0.2676, 0.4637, 0.4227], ["C", "2i", 0.2983, 0.7861, 0.3999], ["C", "2i", 0.3032, 0.4843, 0.2927], ["C", "2i", 0.3215, 0.6471, 0.2806], ["C", "2i", 0.396, 0.8973, 0.1561], ["H", "2i", -0.0111, 0.2155, 0.0802], ["H", "2i", 0.0668, 0.3832, 0.015], ["H", "2i", 0.1307, 0.9384, 0.6813], ["H", "2i", 0.1843, 0.4317, 0.7916], ["H", "2i", 0.2028, 0.1707, 0.592], ["H", "2i", 0.2151, 0.7152, 0.7559], ["H", "2i", 0.2596, 0.1905, 0.3586], ["H", "2i", 0.2598, 0.9381, 0.168], ["H", "2i", 0.3086, 0.9144, 0.3932], ["H", "2i", 0.4343, 0.9145, 0.0592], ["H", "2i", 0.5085, 0.9746, 0.249], ["N", "2i", 0.2666, 0.7714, 0.5222], ["S", "2i", 0.333, 0.3074, 0.1478], ["S", "2i", 0.3802, 0.6698, 0.1229]], "relaxed_in": "r²SCAN+rVV10", "starting_structure": "a measured one from the Crystallography Open Database"}, "values": {"electron_mass_mₑ": 5.4, "electron_masses_by_direction_mₑ": {"at 9° from [101]": 3.0, "at 24° from [10−1]": 6.1, "at 8° from the normal to the ac plane": 17}, "electron_density_of_states_mass_mₑ": 4.7, "effective_density_of_conduction_states_at_300_K_per_cm3": 2.5e+20, "conduction_bottom_at": "zone-boundary point k = (0.5, 0, 0)", "distance_to_the_next_conduction_band_eV": 0.13, "hole_mass_mₑ": 2.9, "hole_masses_by_direction_mₑ": {"at 8° from c": 1.2, "at 3° from a": 5.7, "at 3° from the normal to the ac plane": 22}, "hole_density_of_states_mass_mₑ": 4.3, "effective_density_of_valence_states_at_300_K_per_cm3": 2.2e+20, "valence_top_at": "zone-boundary point k = (0.5, 0, −0.5)", "distance_to_the_next_valence_band_eV": 0.12}, "ground_state": {"method": "r²SCAN+rVV10", "program": "dft", "energy_above_hull_meV_per_atom": 260, "magnetic_order": "none"}, "run_times": {"this_property": ["r²SCAN+rVV10 single point with band energies, 5 runs (54 atoms, 24 k-points): from 20 s (bands at 58 k-points) to 52 s (bands at 320 k-points) on 16 vCPUs (AMD EPYC), summing to 3.3 min.", "BoltzTraP2, band interpolation and Boltzmann transport (54 atoms, 5 bands, 568 irreducible k-points): 5 s on 4 vCPUs (Intel Xeon).", "Together these used 53 vCPU-minutes."]}}